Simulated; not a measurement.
{"material": "ZrO2 with Sc on 6.25% of the cation sites and compensating vacancies on 1.56% of the O sites, as a (111) film at -3% biaxial strain", "series": ["Fluorite oxides with 2 Sc on cation sites and 1 anion vacancy, in a cell of 32 formula units, as a (111) film at -3% strain: the host changes", "ZrO2 with 2 X on cation sites and 1 anion vacancy, in a cell of 32 formula units, as a (111) film at -3% strain: the element X changes", "ZrO2 with 2 Sc on cation sites and 1 anion vacancy, in a cell of 32 formula units, as a (111) film: the strain changes"], "method": "Plane-wave PAW DFT in our DFT code, with static nuclei, in a neutral periodic cell of 32 formula units, Zr30Sc2O63. Structures were searched with the learned potential PET-MAD, which also proposed the steps, and relaxed on r²SCAN+rVV10's forces at the k-point (¼, ¼, ¼). Values in r²SCAN, PBEsol and LDA are each relaxed again in that functional, on its own lattice, and HSE06's are single points on the r²SCAN+rVV10 structures. Energies, gaps and charges are taken on four k-points that include Γ, after a search for lower electronic states, which also tries spin in the main method, and in the others if the gap is narrow. A gap is between the last filled and the first empty level there, a defect's included. The smooth cutoff is centred at 570 eV, or 510 eV in HSE06. The film is a bulk cell with no surfaces, whose plane is held at this strain from the same composition's stress-free polar phase (positive is tensile). It can stretch and shear out of that plane. The polar phase's long axis is a, its polar and spacer layers alternate along b, and its polar axis is c. Space groups are those of the pure oxides. The starting state was tested for a plateau by relaxing its atoms further, towards 0.001 eV/Å, and then its cell if they moved, and any fall of over 0.5 meV per formula unit was kept. The reversed states and any minimum on a route weren't tested so. The cations are in one fixed quasi-random arrangement. Coordinations are Hoppe's effective ones, with their weighted bond lengths. The dopants' and vacancies' sites aren't searched again in the reversed state, so it can differ in energy. Uniform reversal is a climbing elastic band on which the rows of anions along c are held in step, as is the ions' net shift along a and b. The atoms are otherwise free. A barrier is its top over the starting state. That top wasn't tested for a second unstable direction, so a lower way may lie beside it. The polarisation is half the charge that a reversal moves along c, by Berry phases. Those phases, and the images' and the reversed state's energies, are at (¼, ¼, ¼). The steepest slope is the field along c at which the band's own path would run downhill throughout. Nothing is relaxed in a field, so it only estimates the intrinsic coercive field. Real films switch by nuclei and moving walls, at lower fields. The free path holds no atoms, and its barrier depends on the cell's size. It was searched with PET-MAD, on which its way between the saddles rests. The other methods have only the saddle that is highest in the main one.", "known_errors": ["The checks against measurements give mean differences, for r²SCAN+rVV10 unless another method is named. Our marks were set beforehand. A value's is in brackets, and changes between compositions or stresses have to be within 50% of their size, with 80% going the right way.", "The polarisation by the tetragonal route, against spontaneous ones inferred from Y-doped HfO2 films: 12% off on 3 values (mark 20%). This met our marks.", "That polarisation, against √3 times the remanent one of (111) HfO2 films with Ce, Y or Zr: 2.1 times as large on 5 values (mark 20%); the changes are 46% off; 2 of 2 go the right way. This missed our marks. A remanent value counts only the part of a film that is polar and switches.", "The steepest slope of a uniform reversal's energy against its polarisation, on the route where it's least, against the coercive fields along c of (111) HfO2 films with Ce, Y or Zr: 7.7 times as large on 5 values (mark 50%). This missed our marks. Films switch by nuclei and moving walls.", "Barriers have no measured values. Other dopants weren't checked, nor the effects of vacancies or strain.", "VASP's r²SCAN+rVV10 differs by 4% on 22 barriers (of 74 meV per formula unit on average).", "In undoped crystals, on 24 barriers (of 106 meV per formula unit on average), the differences from the RPA are 5% for r²SCAN+rVV10, 7% for r²SCAN, 5% for PBEsol, 9% for LDA and 12% for HSE06.", "The free path is searched twice, the second time harder, and the lower sound one is kept. ", "Our DFT code warns that the Berry phases' mesh is coarse, but 2×2×4 k-points changed 15 polarisations by 0.3% at most.", "Another quasi-random arrangement of the dopants changed 48 uniform barriers by 11% on average, and 37 meV per formula unit at most."], "doubts": ["Some of these results are doubtful; see the notes after them."], "starting_state": {"r²SCAN+rVV10": {"a_b_c_A": [5.19, 5.006, 5.055], "angles_deg": [87.6, 87.8, 87.9], "volume_per_cation_site_A3": 32.76, "by_element": {"Sc": {"coordination": 6.3, "bond_A": 2.117, "bader_charge_e": 2.11}, "Zr": {"coordination": 6.7, "bond_A": 2.121, "bader_charge_e": 2.68}, "O": {"coordination": 3.4, "bond_A": 2.12, "bader_charge_e": -1.34}}, "mean_anion_shifts_from_fluorite_A": {"tetragonal_along_a": 0.334, "polar_along_c": 0.288, "antipolar_along_c": 0.28}, "mean_stress_in_the_plane_GPa": -12.5}, "gap_eV": {"r²SCAN+rVV10": 3.75, "HSE06": 4.87}}, "uniform_reversal": {"by the tetragonal structure": {"motion": "The threefold oxygens go back through their fluorite sites, and the same layers end polar.", "barrier_meV_per_formula_unit": {"r²SCAN+rVV10": 15.4, "r²SCAN": 13.4, "PBEsol": 14.1, "LDA": 12.5, "HSE06": 11.2}, "polarisation_uC_per_cm2": {"r²SCAN+rVV10": 52.9, "r²SCAN": 51.1, "PBEsol": 53.2, "LDA": 53.6}, "steepest_slope_as_a_field_there_and_back_MV_per_cm": {"r²SCAN+rVV10": [7.3, 9.5], "r²SCAN": [6.7, 8.8], "PBEsol": [7.0, 9.1], "LDA": [8.7, 11.6]}, "reversed_state's_energy_meV_per_formula_unit": {"r²SCAN+rVV10": -2.4, "r²SCAN": -2.5, "PBEsol": -2.5, "LDA": -3.8}, "r²SCAN+rVV10": {"band": "It began as a straight one by the undistorted tetragonal structure, since a band by way of the relaxed tetragonal minimum was higher.", "note": "A structure on the way lies below both polar states, so they're only metastable against it.", "polarisation_normal_to_the_film_uC_per_cm2": 31.9, "anions'_mean_travel_against_the_cations_A": 0.554, "effective_charge_of_an_anion_over_that_travel_e": -1.98, "images": {"charge_switched_uC_per_cm2": [0.0, 6.7, 20.8, 31.0, 41.5, 51.5, 60.1, 70.5, 81.1, 90.4, 98.4, 105.8], "energy_meV_per_formula_unit": [0.0, 4.0, 11.7, 15.5, 7.9, -11.3, -25.6, -23.6, -9.8, 3.3, 5.5, 0.8, -2.4], "largest_force_left_eV_per_A": 0.05}}, "top": {"r²SCAN+rVV10": {"a_b_c_A": [5.2, 5.034, 5.075], "angles_deg": [87.1, 87.4, 87.5], "volume_per_cation_site_A3": 33.11, "by_element": {"Sc": {"coordination": 6.0, "bond_A": 2.113, "bader_charge_e": 2.11}, "Zr": {"coordination": 6.4, "bond_A": 2.12, "bader_charge_e": 2.69}, "O": {"coordination": 3.3, "bond_A": 2.12, "bader_charge_e": -1.35}}, "mean_anion_shifts_from_fluorite_A": {"tetragonal_along_a": 0.293, "polar_along_c": 0.172, "antipolar_along_c": 0.144}, "mean_stress_in_the_plane_GPa": -10.0}, "gap_eV": {"r²SCAN+rVV10": 4.04, "HSE06": 5.15}}}, "with the layers changing roles": {"motion": "The spacer layers turn polar as the polar ones turn into spacers. Halfway is the Pbcn structure, or the tetragonal one where the antipolar shift vanishes.", "barrier_meV_per_formula_unit": {"r²SCAN+rVV10": 33.9, "r²SCAN": 31.4, "PBEsol": 32.7, "LDA": 32.9, "HSE06": 29.1}, "polarisation_uC_per_cm2": {"r²SCAN+rVV10": 56.3, "r²SCAN": 54.2, "PBEsol": 56.6, "LDA": 58.4}, "steepest_slope_as_a_field_there_and_back_MV_per_cm": {"r²SCAN+rVV10": [12.0, 9.4], "r²SCAN": [10.7, 8.2], "PBEsol": [11.4, 8.7], "LDA": [14.1, 11.1]}, "reversed_state's_energy_meV_per_formula_unit": {"r²SCAN+rVV10": 19.5, "r²SCAN": 20.2, "PBEsol": 20.9, "LDA": 22.1}, "antipolar_shift_near_halfway_A": {"r²SCAN+rVV10": 0.01, "r²SCAN": 0.0, "PBEsol": 0.0, "LDA": 0.01}, "r²SCAN+rVV10": {"note": "A structure on the way lies below both polar states, so they're only metastable against it.", "polarisation_normal_to_the_film_uC_per_cm2": 33.9, "anions'_mean_travel_against_the_cations_A": 0.591, "effective_charge_of_an_anion_over_that_travel_e": -1.98, "images": {"charge_switched_uC_per_cm2": [0.0, 4.3, 8.7, 13.4, 18.1, 23.6, 29.1, 35.2, 41.6, 48.3, 57.9, 63.9, 70.5, 76.7, 82.8, 88.4, 92.4, 98.6, 103.4, 108.1, 112.7], "energy_meV_per_formula_unit": [0.0, 1.8, 5.7, 10.2, 13.0, 12.7, 7.8, -1.1, -13.1, -24.1, -25.2, -13.5, 2.0, 16.8, 27.4, 33.1, 34.0, 31.0, 26.1, 21.7, 19.5], "largest_force_left_eV_per_A": 0.08}}, "top": {"r²SCAN+rVV10": {"a_b_c_A": [5.195, 5.041, 5.058], "angles_deg": [87.2, 87.7, 87.5], "volume_per_cation_site_A3": 33.02, "by_element": {"Sc": {"coordination": 6.0, "bond_A": 2.111, "bader_charge_e": 2.11}, "Zr": {"coordination": 6.4, "bond_A": 2.116, "bader_charge_e": 2.68}, "O": {"coordination": 3.3, "bond_A": 2.118, "bader_charge_e": -1.34}}, "mean_anion_shifts_from_fluorite_A": {"tetragonal_along_a": 0.302, "polar_along_c": -0.191, "antipolar_along_c": 0.166}, "mean_stress_in_the_plane_GPa": -11.5}, "gap_eV": {"r²SCAN+rVV10": 4.03, "HSE06": 5.14}}}, "across the cation planes": {"motion": "The threefold oxygens go on through a plane of cations, by the Pbcm structure. That moves charge the opposite way to the other two routes.", "no_band_to_a_reversed_state": "In r²SCAN+rVV10 the reversed state relaxed to a structure nearer to the tetragonal phase. It ended 0.32 Å rms from the pure tetragonal phase, with 0 atoms over 0.7 Å from its sites, and 16% of the way to the polar phase."}}, "easiest_uniform_route": {"r²SCAN+rVV10": "by the tetragonal structure", "r²SCAN": "by the tetragonal structure", "PBEsol": "by the tetragonal structure", "LDA": "by the tetragonal structure", "HSE06": "by the tetragonal structure"}, "lowest_free_path_found": {"search": "PET-MAD relaxed 12 paths, towards 2 reversed states. The one that was kept, by its r²SCAN+rVV10 top, began as the route by the tetragonal structure, taken as a moving front. It has 2 high summits in PET-MAD, of which r²SCAN+rVV10 refined 1.", "barrier_meV_per_formula_unit": {"r²SCAN+rVV10": 7.2, "r²SCAN": 6.4, "PBEsol": 6.0, "LDA": 3.3, "HSE06": 4.5}, "PET-MAD": {"deepest_well_on_the_way_under_both_polar_states_meV_per_formula_unit": 28}, "r²SCAN+rVV10": {"barrier_eV_per_cell": 0.23, "barrier_over_the_lowest_uniform_one": 0.47, "rows_of_oxygen_at_the_top": {"under a fifth of the way": 5, "on their way": 3, "over four fifths of the way": 0}}, "top": {"r²SCAN+rVV10": {"a_b_c_A": [5.179, 5.036, 5.082], "angles_deg": [87.0, 87.6, 87.7], "volume_per_cation_site_A3": 33.04, "by_element": {"Sc": {"coordination": 6.2, "bond_A": 2.125, "bader_charge_e": 2.12}, "Zr": {"coordination": 6.5, "bond_A": 2.123, "bader_charge_e": 2.68}, "O": {"coordination": 3.4, "bond_A": 2.124, "bader_charge_e": -1.34}}, "mean_anion_shifts_from_fluorite_A": {"tetragonal_along_a": 0.295, "polar_along_c": 0.195, "antipolar_along_c": 0.165}, "mean_stress_in_the_plane_GPa": -10.1}, "gap_eV": {"r²SCAN+rVV10": 4.11, "HSE06": 5.22}}}, "changes": {"from": "ZrO2 with Sc on 6.25% of the cation sites and compensating vacancies on 1.56% of the O sites, as a (111) film at 0% biaxial strain", "the barrier to uniform reversal by the tetragonal structure, in meV per formula unit": {"r²SCAN+rVV10": -14.9, "r²SCAN": -17.1, "PBEsol": -16.1, "HSE06": -19.7, "methods_agree_on_the_sign": "yes"}, "the barrier to uniform reversal with the layers changing roles, in meV per formula unit": {"r²SCAN+rVV10": -1.9, "r²SCAN": -3.7, "PBEsol": -2.8, "LDA": -0.1, "HSE06": -5.4, "methods_agree_on_the_sign": "too close to tell"}, "the barrier on the lowest free path found, in meV per formula unit": {"r²SCAN+rVV10": -21.0, "r²SCAN": -22.4, "PBEsol": -22.1, "LDA": -20.2, "HSE06": -24.6, "methods_agree_on_the_sign": "yes", "note": "The two paths differ in kind, as only one has its rows in step at its top."}, "the polarisation that reverses by the tetragonal structure, in μC/cm²": {"r²SCAN+rVV10": 3.3, "r²SCAN": 3.3, "PBEsol": 2.9, "LDA": 1.7, "methods_agree_on_the_sign": "yes"}}, "r²SCAN+rVV10_structure_at_the_top_by_the_tetragonal_structure": {"cell_A": [[10.394, 0.246, 0.265], [0.189, 10.062, 0.265], [0.189, 0.246, 10.146]], "fractional_positions": {"Sc": "0.0129 0.9997 0.0069; 0.2341 0.5230 0.2724", "Zr": "0.0084 0.0023 0.5057; 0.9895 0.2398 0.2483; 0.9889 0.2444 0.7546; 0.0159 0.5015 0.0086; 0.0061 0.5003 0.5061; 0.9875 0.7416 0.2504; 0.9885 0.7466 0.7565; 0.2415 0.0102 0.2584; 0.2410 0.0101 0.7564; 0.2456 0.2385 0.9987; 0.2611 0.2505 0.5098; 0.2418 0.5150 0.7561; 0.2566 0.7474 0.0132; 0.2622 0.7500 0.5106; 0.5062 0.0031 0.0100; 0.5053 0.9966 0.5100; 0.4990 0.2373 0.2643; 0.4891 0.2458 0.7591; 0.5107 0.5072 0.0035; 0.5056 0.5026 0.5059; 0.4862 0.7395 0.2522; 0.4893 0.7456 0.7553; 0.7449 0.0051 0.2573; 0.7430 0.0121 0.7611; 0.7651 0.2438 0.0084; 0.7653 0.2459 0.5089; 0.7408 0.5098 0.2609; 0.7430 0.5117 0.7574; 0.7647 0.7458 0.0060; 0.7641 0.7501 0.5115", "O": "0.1355 0.1253 0.1302; 0.1080 0.1410 0.3823; 0.1385 0.1388 0.6315; 0.1127 0.1427 0.8824; 0.1157 0.3756 0.1538; 0.1648 0.3979 0.4156; 0.0837 0.3988 0.6662; 0.1687 0.3983 0.9061; 0.1331 0.6311 0.1343; 0.1069 0.6419 0.3874; 0.1388 0.6413 0.6352; 0.1100 0.6405 0.8872; 0.0880 0.8875 0.1644; 0.1700 0.9008 0.4158; 0.0871 0.8977 0.6658; 0.1704 0.8962 0.9110; 0.3831 0.1424 0.1366; 0.3581 0.1139 0.3863; 0.3936 0.1202 0.6359; 0.3580 0.1098 0.8842; 0.4130 0.3604 0.4045; 0.3340 0.3597 0.6647; 0.4146 0.3508 0.9384; 0.3844 0.6061 0.1373; 0.3564 0.6182 0.3875; 0.3915 0.6188 0.6351; 0.3587 0.6153 0.8837; 0.3360 0.8621 0.1592; 0.4214 0.8549 0.4118; 0.3398 0.8639 0.6573; 0.4231 0.8522 0.9182; 0.6402 0.1370 0.1362; 0.6109 0.1347 0.3898; 0.6402 0.1436 0.6384; 0.6074 0.1408 0.8889; 0.5684 0.3977 0.1678; 0.6622 0.3908 0.4127; 0.5800 0.4022 0.6708; 0.6696 0.3972 0.9147; 0.6367 0.6368 0.1339; 0.6057 0.6362 0.3850; 0.6392 0.6395 0.6338; 0.6135 0.6435 0.8843; 0.5793 0.9002 0.1697; 0.6676 0.8951 0.4143; 0.5880 0.8978 0.6667; 0.6668 0.8999 0.9172; 0.8908 0.1098 0.1358; 0.8585 0.1126 0.3854; 0.8924 0.1170 0.6354; 0.8584 0.1150 0.8828; 0.8317 0.3547 0.1648; 0.9194 0.3565 0.4077; 0.8342 0.3609 0.6586; 0.9247 0.3517 0.9193; 0.8900 0.6073 0.1360; 0.8538 0.6128 0.3865; 0.8921 0.6181 0.6364; 0.8611 0.6093 0.8851; 0.8262 0.8472 0.1674; 0.9223 0.8555 0.4127; 0.8356 0.8615 0.6613; 0.9187 0.8525 0.9160"}}, "notes_on_the_results": {"doubts": ["In r²SCAN+rVV10 the band by the tetragonal structure passes through a structure 23 meV per formula unit below both polar states. The barrier that is given counts from the start, and the climb out of that structure is larger.", "In PET-MAD the free path passes through a structure 28 meV per formula unit below both polar states. The barrier that is given counts from the start, and the climb out of that structure is larger.", "On the free path HSE06 has only a point at the r²SCAN+rVV10 top, and is much lower there. Its own top may lie elsewhere on that path and be higher."]}, "run_times": ["tighter r²SCAN+rVV10 relaxations of the phases in our DFT code, 5 runs (95 atoms): 34 to 131 s each on 8 vCPUs (AMD EPYC, Intel Xeon).", "one route's r²SCAN+rVV10 relaxations and elastic bands in our DFT code, with starts and steps from PET-MAD, 4 runs (95 atoms): 426 to 2,172 s each on 8 vCPUs (AMD EPYC, Intel Xeon).", "a search for paths with PET-MAD, and its r²SCAN+rVV10 saddles in our DFT code, 2 runs (95 atoms): 528 to 684 s each on 16 vCPUs (AMD EPYC).", "r²SCAN+rVV10 single points in our DFT code, with a search for lower electronic states and Bader charges (95 atoms): 3,054 s on 8 vCPUs (Intel Xeon).", "the phases, bands and saddle relaxed again in r²SCAN, in our DFT code, with steps from PET-MAD (95 atoms): 3,432 s on 8 vCPUs (Intel Xeon).", "tighter r²SCAN relaxations of the phases in our DFT code (95 atoms): 315 s on 8 vCPUs (Intel Xeon).", "r²SCAN single points in our DFT code, with a search for lower electronic states (95 atoms): 791 s on 8 vCPUs (Intel Xeon).", "the phases, bands and saddle relaxed again in PBEsol, in our DFT code, with steps from PET-MAD (95 atoms): 3,322 s on 8 vCPUs (Intel Xeon).", "tighter PBEsol relaxations of the phases in our DFT code (95 atoms): 127 s on 8 vCPUs (AMD EPYC).", "PBEsol single points in our DFT code, with a search for lower electronic states (95 atoms): 121 s on 8 vCPUs (AMD EPYC).", "the phases, bands and saddle relaxed again in LDA, in our DFT code, with steps from PET-MAD (95 atoms): 1,226 s on 8 vCPUs (Intel Xeon).", "tighter LDA relaxations of the phases in our DFT code (95 atoms): 686 s on 8 vCPUs (Intel Xeon).", "LDA single points in our DFT code, with a search for lower electronic states (95 atoms): 253 s on 8 vCPUs (Intel Xeon).", "HSE06 single points in our DFT code, with a search for lower electronic states (95 atoms): 1,640 s on 16 vCPUs (Intel Xeon).", "r²SCAN+rVV10 single points in our DFT code, with a search for lower electronic states and Berry phases (95 atoms): 2,946 s on 8 vCPUs (AMD EPYC).", "r²SCAN single points in our DFT code, with a search for lower electronic states and Berry phases (95 atoms): 3,051 s on 8 vCPUs (Intel Xeon).", "PBEsol single points in our DFT code, with a search for lower electronic states and Berry phases (95 atoms): 1,520 s on 8 vCPUs (Intel Xeon).", "LDA single points in our DFT code, with a search for lower electronic states and Berry phases (95 atoms): 445 s on 8 vCPUs (Intel Xeon)."]}